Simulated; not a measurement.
{"guest": "P", "face": "NbSi₂(10-12)", "about": "P on the face and between the atoms under it. That bears on whether it gathers at the face of a growing film of NbSi2, or is buried in it. The face was cut from the crystal with a = 4.81, c = 6.61 Å, with Si outermost.", "coverage": "1 P atom in the cell, or 1.0 on each nm²", "method": "Plane-wave PAW DFT in VASP 6.6.1, with its usual datasets at 450 eV. rev-vdW-DF2 made the structures, from the proposals of the learned potential PET-MAD. RPBE, BEEF-vdW and r²SCAN+rVV10 are single points on those, with all lengths scaled to each one's own lattice. The face is an ideal one, in a small cell with no other defect, and energies are electronic unless they say otherwise. The slab is Nb24Si52, 10.2 Å thick with its lowest 24 atoms held, in a cell of 1.02 nm² by 23.9 Å. Its k-mesh is 2×2 shifted for structures and 4×3 shifted for energies, which are extrapolated from a Gaussian smearing of 0.2 eV, and have a dipole correction. The slab's runs have no spin, and each state was tested for a magnet from one start in rev-vdW-DF2. As the clean slab relaxed, an atom moved by 0.39 Å from the ideal cut. Against rev-vdW-DF2's, lengths are +0.5% in RPBE, +0.0% in BEEF-vdW, -0.4% in r²SCAN+rVV10. A depth is measured from the surface that a ball of radius 4 Å traces as it rolls over the film's nuclei. An atom is on the face where that is negative, shallow down to 2.15 Å, and deep from there to 4.3 Å.", "search": "PET-MAD relaxed 224 starts of the atom, on the face and under it, and found 18 minima that leave the other atoms on their sites. DFT relaxed the lowest few of each zone, and also started in up to three shallow holes where PET-MAD has no minimum. A zone's state is the lowest that ended there. Any structure in which whole planes of the film had slid was set aside, even if lower, since these values are for the unfaulted film. PET-MAD then tried 96 bands between near minima, and 48 pushes of the atom. A top is the highest saddle that DFT converged on the lowest route that was found between two states, and was followed down on both sides. A route may begin at any site on the face whose depth is less than −0.8 Å, since moves along the face are taken to be easier. A lower state or route may exist, and a hop this near the face needn't have the bulk's barrier. Last, as a test, each buried state with a film atom over 0.6 Å off its clean site was shaken at random, by about 0.08 Å an atom, and relaxed again. One such shake can miss an unstable state.", "known_errors": ["Our check against measurements, mostly quoted ones, had only lone atoms in pure metals, with no halogen and only two on a lattice site. It added the interstitials' zero-point energies. For the deepest H's energy against the enthalpy of solution in the bulk, in 14 cases (H), rev-vdW-DF2 was off by a mean 0.11 eV (24% of their mean size), and by 21% in the changes between them, which met our mark. The first figure is 42% in RPBE, 52% in BEEF-vdW and 23% in r²SCAN+rVV10. For the face's state against the deepest, beside the enthalpy of segregation, in 15 cases (C, S, Si and H), rev-vdW-DF2 was off by a mean 0.29 eV (23% of their mean size), and by 56% in the changes between them, which missed our mark. The first figure is 25% in RPBE, 25% in BEEF-vdW and 30% in r²SCAN+rVV10. Those on a lattice site were off by 0.70 eV (50%) and 0.75 eV (79%), against measurements that we had marked beforehand as weak.", "For the barriers against measured ones, most of which are of diffusion in the bulk and were set beside the inner hop's, in 15 cases (C, H, N and O), rev-vdW-DF2 was off by a mean 0.24 eV (18% of their mean size), and by 34% in the changes between them, which missed our mark. The first figure is 17% in RPBE, 19% in BEEF-vdW and 19% in r²SCAN+rVV10.", "In random samples, the differences between a case's states and tops moved by a mean 0.01 eV (1% of their mean size) and at most 0.10 eV, in 174 cases, with two more k-points each way in rev-vdW-DF2. Lone atoms' formation energies then moved by a mean 0.01 eV (1% of their mean size) and at most 0.14 eV, in 171 cases. The Bader charges' grid wasn't tested.", "Our DFT code, a second code with its own datasets, differed on the energies between states and tops by a mean 0.02 eV (1% of their mean size) and at most 0.14 eV, in 122 cases, and in r²SCAN+rVV10 by a mean 0.02 eV (1% of their mean size) and at most 0.15 eV, in 122 cases. It didn't repeat the formation energies.", "On lattice sites, a larger slab moved those differences in rev-vdW-DF2 by a mean 0.11 eV (13% of their mean size) and at most 0.53 eV, in 18 cases, and the formation energies by a mean 0.09 eV (5% of their mean size) and at most 0.59 eV, in 20 cases.", "Between the atoms, a larger slab moved those differences in rev-vdW-DF2 by a mean 0.08 eV (4% of their mean size) and at most 0.37 eV, in 9 cases, and the formation energies by a mean 0.05 eV (4% of their mean size) and at most 0.20 eV, in 9 cases.", "With three times the starts, on the same potential, 1 of 119 states and 1 of 15 tops were new or over 0.05 eV lower."], "states": {"on the face": {"formation_energy_eV": {"from": "PH3 less 3/2 H2, in the gas", "rev-vdW-DF2": -1.48, "RPBE": -1.1, "BEEF-vdW": -1.38, "r²SCAN+rVV10": -1.42, "range": "0.38 eV, 28% of their mean size", "signs": "agree"}, "in_rev-vdW-DF2": {"depth_Å": -1.63, "height_over_the_clean_face's_outermost_atoms_Å": 0.78, "nearest_neighbours_Å": {"Si": [2.24, 2.37, 2.53], "Nb": [2.66]}, "bader_charge_e": -1.0, "largest_move_of_a_film_atom_Å": 0.61, "strain_energy_of_the_film_without_its_guests_on_the_structures_mesh_eV": 0.46, "wavenumbers_cm-1": "199 247 319", "it_and_its_neighbours_Å": "P 0.00 0.00 0.78; Si 1.52 -0.84 -0.63; Si -1.41 -1.77 0.09; Si 0.08 2.28 -0.32; Nb -1.14 0.32 -1.60"}}, "shallow": {"formation_energy_eV": {"from": "PH3 less 3/2 H2, in the gas", "rev-vdW-DF2": 2.07, "RPBE": 2.55, "BEEF-vdW": 2.26, "r²SCAN+rVV10": 2.39, "range": "0.48 eV, 21% of their mean size", "signs": "agree"}, "energy_over_that_on_the_face_eV": {"rev-vdW-DF2": 3.55, "RPBE": 3.65, "BEEF-vdW": 3.65, "r²SCAN+rVV10": 3.81, "range": "0.26 eV, 7% of their mean size", "signs": "agree"}, "in_rev-vdW-DF2": {"depth_Å": 1.0, "height_over_the_clean_face's_outermost_atoms_Å": -1.63, "nearest_neighbours_Å": {"Si": [2.31, 2.35, 2.49, 2.71, 2.77], "Nb": [2.37, 2.66, 2.68]}, "bader_charge_e": -1.18, "largest_move_of_a_film_atom_Å": 1.48, "strain_energy_of_the_film_without_its_guests_on_the_structures_mesh_eV": 3.92, "wavenumbers_cm-1": "203 253 429", "it_and_its_neighbours_Å": "P 0.00 0.00 -1.63; Si 0.31 1.73 -3.13; Si -2.29 0.36 -2.01; Nb 0.43 -1.77 -0.11; Si -0.95 1.46 0.15; Nb -0.89 -0.47 -4.09; Nb 1.44 2.11 -0.81; Si 2.71 0.03 -1.72; Si 1.49 -1.69 -3.24"}}, "deep": {"formation_energy_eV": {"from": "PH3 less 3/2 H2, in the gas", "rev-vdW-DF2": 2.33, "RPBE": 2.74, "BEEF-vdW": 2.46, "r²SCAN+rVV10": 2.42, "range": "0.41 eV, 16% of their mean size", "signs": "agree"}, "energy_over_that_on_the_face_eV": {"rev-vdW-DF2": 3.81, "RPBE": 3.84, "BEEF-vdW": 3.84, "r²SCAN+rVV10": 3.84, "range": "0.03 eV, 1% of their mean size", "signs": "agree"}, "in_rev-vdW-DF2": {"depth_Å": 3.84, "height_over_the_clean_face's_outermost_atoms_Å": -4.46, "nearest_neighbours_Å": {"Si": [2.21, 2.22, 2.24, 2.27], "Nb": [2.62, 2.62, 2.64, 2.68]}, "bader_charge_e": -1.85, "largest_move_of_a_film_atom_Å": 0.75, "strain_energy_of_the_film_without_its_guests_on_the_structures_mesh_eV": 3.33, "wavenumbers_cm-1": "336 373 389", "it_and_its_neighbours_Å": "P 0.00 0.00 -4.46; Si 1.59 -1.35 -5.19; Si 0.23 2.21 -4.49; Si -1.58 -0.34 -6.01; Si -0.44 -0.42 -2.27; Nb -1.23 -2.28 -4.09; Nb 2.39 0.75 -3.67; Nb -2.40 0.75 -3.65; Nb 1.17 0.93 -6.68"}}}, "barriers": {"rates": "By transition-state theory for one atom, at kT/h over the highest in free energy of the top and the two states, with no tunnelling or count of equivalent paths. Only that atom vibrates, harmonically and as in rev-vdW-DF2, with modes under 50 cm⁻¹ raised to that. At a top it has the two modes across its own motion.", "°C": [200, 300, 400], "from the face to the shallow state": {"route": "PET-MAD's route has 2 saddles, of which DFT tried the highest 1.", "inward": {"barrier_eV": {"rev-vdW-DF2": 3.56, "RPBE": 3.66, "BEEF-vdW": 3.67, "r²SCAN+rVV10": 3.81, "range": "0.25 eV, 7% of their mean size"}, "rev-vdW-DF2_zero_point_change_to_the_top_eV": 0.0, "rev-vdW-DF2_prefactor_at_300_°C_per_s": "3.4e+12", "log10_rate_constant_per_s": {"rev-vdW-DF2": [-25.4, -18.7, -14.1], "RPBE": [-26.4, -19.6, -14.8], "BEEF-vdW": [-26.5, -19.7, -14.9], "r²SCAN+rVV10": [-27.9, -20.8, -15.9], "range": [2.5, 2.1, 1.8]}}, "outward": {"barrier_eV": {"rev-vdW-DF2": 0.01, "RPBE": 0.01, "BEEF-vdW": 0.02, "r²SCAN+rVV10": 0.0, "range": "0.02 eV, of values near zero"}, "rev-vdW-DF2_zero_point_change_to_the_top_eV": -0.01, "rev-vdW-DF2_prefactor_at_300_°C_per_s": "4.2e+12", "log10_rate_constant_per_s": {"rev-vdW-DF2": [12.6, 12.6, 12.6], "RPBE": [12.6, 12.6, 12.6], "BEEF-vdW": [12.5, 12.5, 12.6], "r²SCAN+rVV10": [12.8, 12.8, 12.8], "range": [0.3, 0.3, 0.2]}}, "top_in_rev-vdW-DF2": {"depth_Å": 0.74, "height_over_the_clean_face's_outermost_atoms_Å": -1.41, "nearest_neighbours_Å": {"Si": [2.26, 2.29, 2.45], "Nb": [2.32, 2.59]}, "bader_charge_e": -1.24, "largest_move_of_a_film_atom_Å": 1.19, "strain_energy_of_the_film_without_its_guests_on_the_structures_mesh_eV": 3.39, "wavenumbers_cm-1": "311 415", "it_and_its_neighbours_Å": "P 0.00 0.00 -1.41; Si -2.15 0.11 -2.10; Si 0.55 1.42 -3.12; Nb 0.81 -1.98 -0.51; Si -0.72 1.59 0.31; Nb 1.68 1.86 -0.77"}, "minima_on_its_two_sides_in_rev-vdW-DF2": {"outer": {"is": "with one of the film's atoms moved by over 1.5 Å", "depth_Å": -1.08, "eV_against_the_top_on_the_structures_mesh": -2.86}, "inner": {"is": "shallow", "depth_Å": 0.92, "eV_against_the_top_on_the_structures_mesh": -0.01}}}, "from the shallow state to the deep state": {"route": "PET-MAD's route has 8 saddles, of which DFT tried the highest 3.", "methods_in_which_the_top_lies_under_a_state_so_that_the_barrier_is_only_the_rise": ["RPBE"], "inward": {"no_single_barrier_or_rate": "In rev-vdW-DF2 on the structures' mesh, the route passes a minimum 2.53 eV under this state, at a depth of 2.2 Å, from which it has to climb 2.88 eV. That minimum would hold the atom, and the top's height wouldn't give the time that this way takes.", "top_over_this_state_eV": {"rev-vdW-DF2": 0.28, "RPBE": 0.11, "BEEF-vdW": 0.23, "r²SCAN+rVV10": 0.17, "range": "0.17 eV, 86% of their mean size"}}, "outward": {"no_single_barrier_or_rate": "In rev-vdW-DF2 on the structures' mesh, the route passes a minimum 2.88 eV under this state, at a depth of 2.2 Å, from which it has to climb 2.86 eV. That minimum would hold the atom, and the top's height wouldn't give the time that this way takes.", "top_over_this_state_eV": {"rev-vdW-DF2": 0.02, "RPBE": -0.08, "BEEF-vdW": 0.04, "r²SCAN+rVV10": 0.14, "range": "0.22 eV, of values near zero"}}, "top_in_rev-vdW-DF2": {"depth_Å": 0.17, "height_over_the_clean_face's_outermost_atoms_Å": -1.17, "nearest_neighbours_Å": {"Si": [2.25, 2.3, 2.44], "Nb": [2.46, 2.54, 2.64]}, "bader_charge_e": -1.4, "largest_move_of_a_film_atom_Å": 2.96, "strain_energy_of_the_film_without_its_guests_on_the_structures_mesh_eV": 4.37, "wavenumbers_cm-1": "325 399", "it_and_its_neighbours_Å": "P 0.00 0.00 -1.17; Si -0.03 2.25 -1.16; Si -1.53 -1.36 -2.22; Si -1.35 -1.33 0.36; Nb 2.30 0.77 -0.79; Nb 1.00 -2.33 -1.10; Nb -2.53 0.70 -0.81"}, "minima_on_its_two_sides_in_rev-vdW-DF2": {"outer": {"is": "with one of the film's atoms moved by over 1.5 Å", "depth_Å": -1.26, "eV_against_the_top_on_the_structures_mesh": -0.69}, "inner": {"is": "with one of the film's atoms moved by over 1.5 Å", "depth_Å": 2.22, "eV_against_the_top_on_the_structures_mesh": -2.86}}}}, "doubts": ["Some of these results are doubtful; see the notes after them."], "notes_on_the_results": {"doubts": ["The shallow state has one of the film's atoms 1.5 Å off its site, so its energy includes that rearrangement.", "The shallow state isn't the lowest that was found. A structure with one of the film's atoms moved by over 1.5 Å lies 2.60 eV lower, in rev-vdW-DF2 on the structures' mesh, and such structures weren't sought for themselves.", "The deep state isn't the lowest that was found. A structure with one of the film's atoms moved by over 1.5 Å lies 2.88 eV lower, in rev-vdW-DF2 on the structures' mesh, and such structures weren't sought for themselves."]}, "run_times": ["rev-vdW-DF2 single points on a crystal at several volumes in VASP (9 atoms): 774 s on 16 vCPUs (AMD EPYC).", "RPBE single points on a crystal at several volumes in VASP (9 atoms): 153 s on 16 vCPUs (AMD EPYC).", "BEEF-vdW single points on a crystal at several volumes in VASP (9 atoms): 795 s on 16 vCPUs (AMD EPYC).", "r²SCAN+rVV10 single points on a crystal at several volumes in VASP (9 atoms): 637 s on 16 vCPUs (AMD EPYC).", "a search with the learned potential PET-MAD, 6 runs (76 to 77 atoms): 23 to 13,745 s each on 16 vCPUs (AMD EPYC, Intel Xeon).", "rev-vdW-DF2 relaxation of a slab in VASP, with the learned potential PET-MAD choosing the steps, 18 runs (76 to 77 atoms): 358 to 2,924 s each on 16 vCPUs (AMD EPYC, Intel Xeon).", "rev-vdW-DF2 single point on a slab in VASP, with Bader's charges by critic2, 7 runs (76 to 77 atoms): 550 to 1,002 s each on 16 vCPUs (AMD EPYC, Intel Xeon).", "RPBE, BEEF-vdW and r²SCAN+rVV10 single points on a slab in VASP, 6 runs (76 to 77 atoms): 2,462 to 5,394 s each on 16 vCPUs (AMD EPYC, Intel Xeon).", "rev-vdW-DF2 test for spin in VASP (76 atoms): 903 s on 16 vCPUs (AMD EPYC).", "rev-vdW-DF2 test for spin, force constants of a guest, and single point without it in VASP, 5 runs (77 atoms): 1,805 to 6,529 s each on 16 vCPUs (AMD EPYC, Intel Xeon).", "rev-vdW-DF2 search for a saddle in VASP, with the learned potential PET-MAD choosing the steps, 4 runs (77 atoms): 1,223 to 4,061 s each on 16 vCPUs (AMD EPYC).", "rev-vdW-DF2 relaxations from a saddle's two sides in VASP, with the learned potential PET-MAD choosing the steps, 2 runs (77 atoms): 1,876 to 3,908 s each on 16 vCPUs (AMD EPYC, Intel Xeon).", "rev-vdW-DF2 relaxation of a molecule, and its single points in four functionals, in VASP, 2 runs (2 to 4 atoms): 132 to 197 s each on 16 vCPUs (AMD EPYC)."]}